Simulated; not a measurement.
{"formula": "ThTe3", "space_group": "P2_1/m", "property": "Seebeck coefficient against doping and temperature", "of": {"carriers": "holes"}, "method": {"name": "Boltzmann equation at a constant relaxation time, on r²SCAN's bands with spin–orbit coupling and without rVV10", "program": "The DFT code and BoltzTraP2 26.3.1", "known_error": "In our tests on 18 doped crystals with gaps under 1 eV in r²SCAN, it missed 76 measured coefficients by 24 μV/K in the median, and nine in ten by under 100. Our checks add no k-points between the lines that a note describes, so a value can occasionally be off by several times what they show, above all where many bands cross near an edge, as in a supercell."}, "notes": ["The undoped values hang on the gap, and the coefficient above all on the assumption that electrons and holes have the same relaxation time. At 300 K they hold only for a perfect crystal, since a real one's defects can outnumber so few carriers.", "Each mass is that of one parabolic band with as many holes and the same conductivity or Seebeck coefficient. Those are of the holes alone, and count the undoped crystal's own among them.", "The values without an axis are for grains of all orientations side by side. In so low a symmetry the axes are the conductivity's principal ones, which are found anew at each doping and temperature.", "While one sign of carrier conducts, the coefficient depends on how the relaxation time changes with energy, and not on its length. The second set of values has scattering in proportion to the density of states, which in doped crystals missed measurements by more, nearly always falling short, and sometimes had the wrong sign.", "Doping only moves the Fermi level in the static crystal's bands, which is crude at 10²¹ per cm³. Phonon drag and polarons are left out, and whether the crystal can be so doped or so heated isn't calculated.", "The remaining notes are on the crystal's structure and ground state.", "Without spin–orbit coupling, a narrow gap in r²SCAN+rVV10 of a compound of Sb, Te, Hg or Tl can be too wide as well as too narrow.", "With spin–orbit coupling a gap in r²SCAN+rVV10 is usually too narrow, so it needn't be nearer the real one than the gap without."], "caution": "Some of these results are doubtful; see the notes after them.", "values": {"net_doping_per_cm3": [1e+18, 1e+19, 1e+20, 1e+21], "seebeck_coefficient_microvolt_per_K": {"300 K": [518, 323, 148, 58], "600 K": [-163, 396, 254, 114], "900 K": [-315, -207, 264, 153]}, "seebeck_coefficient_with_scattering_by_density_of_states_microvolt_per_K": {"300 K": [450, 254, 77, -3], "600 K": [-157, 315, 164, 42], "900 K": [-332, -256, 165, 79]}, "seebeck_coefficient_by_axis_microvolt_per_K": {"best conducting": {"300 K": [526, 331, 160, 77], "600 K": [-516, 462, 276, 131], "900 K": [-444, -431, 339, 166]}, "second": {"300 K": [510, 314, 137, 21], "600 K": [573, 360, 221, 90], "900 K": [440, 450, 148, 142]}, "third": {"300 K": [514, 318, 141, 44], "600 K": [445, 290, 243, 83], "900 K": [278, 328, 218, 118]}}, "conductivity_over_relaxation_time_1e18_per_ohm_m_s": {"300 K": [0.032, 0.32, 2.7, 13], "600 K": [0.079, 0.21, 1.8, 12], "900 K": [0.96, 0.78, 1.5, 11]}, "conductivity_over_relaxation_time_by_axis_1e18_per_ohm_m_s": {"best conducting": {"300 K": [0.044, 0.43, 3.9, 23], "600 K": [0.16, 0.31, 2.9, 22], "900 K": [2.4, 1.7, 2.4, 21]}, "second": {"300 K": [0.034, 0.34, 2.8, 9.0], "600 K": [0.051, 0.19, 1.6, 8.2], "900 K": [0.31, 0.44, 1.2, 7.5]}, "third": {"300 K": [0.019, 0.19, 1.6, 6.3], "600 K": [0.029, 0.13, 1.0, 5.7], "900 K": [0.14, 0.18, 0.83, 5.0]}}, "undoped_seebeck_coefficient_microvolt_per_K": {"300 K": -470, "600 K": -378, "900 K": -323}, "undoped_seebeck_coefficient_with_scattering_by_density_of_states_microvolt_per_K": {"300 K": -288, "600 K": -354, "900 K": -338}, "undoped_seebeck_coefficient_by_axis_microvolt_per_K": {"best conducting": {"300 K": -917, "600 K": -575, "900 K": -444}, "second": {"300 K": 917, "600 K": 544, "900 K": 436}, "third": {"300 K": 591, "600 K": 353, "900 K": 269}}, "undoped_conductivity_over_relaxation_time_1e18_per_ohm_m_s": {"300 K": 0.00021, "600 K": 0.096, "900 K": 0.99}, "undoped_conductivity_over_relaxation_time_by_axis_1e18_per_ohm_m_s": {"best conducting": {"300 K": 0.00046, "600 K": 0.23, "900 K": 2.5}, "second": {"300 K": 8.8e-05, "600 K": 0.033, "900 K": 0.3}, "third": {"300 K": 7.7e-05, "600 K": 0.021, "900 K": 0.14}}, "undoped_carriers_of_each_sign_per_cm3": {"300 K": 1900000000000000.0, "600 K": 9.9e+17, "900 K": 1.1e+19}, "fermi_level_below_the_valence_band_top_eV": {"300 K": [-0.09, -0.03, 0.04, 0.17], "600 K": [-0.24, -0.14, -0.02, 0.15], "900 K": [-0.27, -0.24, -0.1, 0.12]}, "conductivity_mass_in_electron_masses": {"300 K": [0.87, 0.88, 1.0, 2.2], "600 K": [1.4, 1.4, 1.5, 2.3], "900 K": [1.9, 1.9, 2.0, 2.5]}, "seebeck_mass_in_electron_masses": {"300 K": [1.2, 1.2, 1.3, 2.0], "600 K": [1.6, 1.6, 1.6, 2.1], "900 K": [1.8, 1.8, 1.9, 2.1]}, "highest_power_factor_over_relaxation_time_1e10_W_per_m_K2_s": {"300 K": 6.1, "600 K": 16, "900 K": 26}, "doping_at_that_power_factor_per_cm3": {"300 K": 1e+20, "600 K": 8e+20, "900 K": 1e+21}, "seebeck_coefficient_at_that_power_factor_microvolt_per_K": {"300 K": 148, "600 K": 126, "900 K": 153}, "gap_of_these_bands_eV": 0.52}, "structure": {"cell": {"a": 6.216, "b": 4.414, "c": 10.506, "beta": 97.71}, "sites": [["Th", "2e", 0.2148, 0.25, 0.341], ["Te", "2e", 0.0549, 0.25, 0.8314], ["Te", "2e", 0.6137, 0.25, 0.8437], ["Te", "2e", 0.7351, 0.25, 0.4367]], "relaxed_in": "r²SCAN+rVV10", "starting_structure": "a calculated one from the Materials Project"}, "ground_state": {"method": "r²SCAN+rVV10", "program": "dft", "energy_above_hull_meV_per_atom": 0, "magnetic_order": "none"}, "notes_on_the_results": {"notes": ["The undoped crystal's own electrons and holes change the coefficient by 10 μV/K or more up to 10¹⁹ per cm³ at 600 K and up to 10²⁰ at 900 K, and the second set's often at heavier doping and lower temperature too. Those values, of which some even have their sign reversed, hang on the gap, and on giving electrons and holes the same relaxation time. r²SCAN usually makes a gap too narrow.", "The bands have a gap of 0.52 eV, against a gap of 0.68 eV without spin–orbit coupling. r²SCAN puts empty f bands too low and filled ones too high, so these results would be unreliable if the narrow f bands of Th lay near a band edge, which this calculation doesn't tell.", "Within 0.3 eV of their top, the valence bands have maxima at a point near k = (0.28, 0, −0.08) (2 valleys), at a point near k = (0.2, 0, 0.17) (2 valleys, 0.19 eV lower) and at Γ (one valley, 0.29 eV lower). Here k is in the reciprocal axes of the conventional cell. Valleys with a barrier of under 15 meV between them count as one. Where two bands cross, the interpolation can make the crossing look like a valley.", "The sums count the calculated bands' states within 1.2 eV of the band edges, with BoltzTraP2's limit on the Fermi function's argument (fd._FD_XMAX) set to 60. For the second set, our script finds the mean squared velocity at each energy in bins of 0.005 meV, on up to eight randomly shifted k-meshes.", "BoltzTraP2 interpolated the bands from 1,550 k-points that symmetry leaves distinct, and misses further points near the edges by about 1 meV. The crystal's lattice planes lie up to 10.4 Å apart, so each k-point near a band edge was put on a line of 12 across the zone, at right angles to those planes. As a check, the sums were repeated with lines of half as many, and with a Fourier series that is smoother from one line to the next, each time with other random shifts. That changes the given tables of Seebeck coefficients and conductivities by 4% or less, with a coefficient's size taken as at least 86 μV/K and at most 500.", "The highest power factor is sought among the dopings of 10¹⁷ to 10²¹ per cm³ that give the coefficient the carriers' own sign, and leave the Fermi level within 0.5 eV of the gap. At 900 K it is still rising at one of those limits."]}, "run_times": {"this_property": ["r²SCAN single point, 2 runs (8 atoms): 9 s (36 k-points) and 17 s (144 k-points) on 4 vCPUs (AMD EPYC).", "r²SCAN single point with band energies (8 atoms, 80 k-points, bands at 150 k-points): 17 s on 16 vCPUs (AMD EPYC).", "r²SCAN single point with band energies (8 atoms, 80 k-points, bands at 56 k-points): 18 s on 4 vCPUs (AMD EPYC).", "r²SCAN+SOC single point with band energies, 4 runs (8 atoms, 72 k-points): from 20 s (bands at 46 k-points) to 76 s (bands at 262 k-points) on 16 vCPUs (AMD EPYC), summing to 3.4 min.", "r²SCAN+SOC single point with band energies, 4 runs (8 atoms, 72 k-points): from 48 s (bands at 215 k-points) to 2.0 min (bands at 214 k-points) on 16 vCPUs (Intel Xeon), summing to 5.4 min.", "BoltzTraP2, band interpolation and Boltzmann transport, 3 runs (8 atoms, 9 bands): from 37 s to 87 s (both of those: 1,550 irreducible k-points) on 4 vCPUs, summing to 3.2 min.", "BoltzTraP2, band interpolation and search for valleys (8 atoms, 9 bands, 698 irreducible k-points): 24 s on 4 vCPUs (AMD EPYC).", "Together these used 2.7 vCPU-hours."]}}